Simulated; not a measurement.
{"formula": "Cs2RbSb2Cl9", "space_group": "P-3m1", "property": "orbital make-up of the electronic states", "method": {"name": "r²SCAN+rVV10, with Löwdin's projections of the states", "program": "our DFT code", "known_error": "In our tests on 61 crystals, our DFT code and VASP agreed within 0.05 eV on a centre and 1 point on a share nine times in ten, but another choice of orbitals often changes a share by 10 to 60% of itself, and typically moves a centre by 0.1 eV, or by 0.3 for an early metal's d and 0.7 for a metal's p."}, "notes": ["Our DFT code projects the states on free atoms' orbitals, made orthogonal by Löwdin's method, and our own script averages over energy, so counts and shares are approximate.", "A shell's centre is the mean energy of the middle 80% of its filled states, over all its element's atoms, and its marks are the means around their 10% and 90% points. Its count includes its share of the bonds, so a formally empty shell has one too.", "Energies are from the valence-band top, and states are counted down to −17 eV. A shell may have gaps between its marks, so its centre is a mean and needn't be a level. Weight in a distant band can pull a mark far out, and the centre too.", "The shares of the highest filled and the lowest empty state are means over any states that are degenerate with them. Those within 0.3 eV can differ, since a flatter band nearby can outweigh that state.", "The rest of the states lies in shells that aren't named, such as most elements' outer s, or in no orbital, as between the atoms. Most metals' empty p shells aren't projected on, so their neighbours' counts and shares take in part of that weight.", "The empty d shell of Cs isn't projected on, so the other atoms' shares take in part of that weight.", "These states are calculated without spin–orbit coupling, which would split Cs 5p, Rb 4p and Sb 5p.", "The remaining notes are on the crystal's structure and ground state.", "The gap of a halide in r²SCAN+rVV10 is typically 25 to 35% too narrow, by our tests.", "With spin–orbit coupling a gap in r²SCAN+rVV10 is usually too narrow, so it needn't be nearer the real one than the gap without."], "structure": {"cell": {"a": 7.441, "c": 9.245}, "sites": [["Cs", "2d", "1/3", "2/3", 0.3326], ["Rb", "1a", 0, 0, 0], ["Sb", "2d", "1/3", "2/3", 0.8096], ["Cl", "3e", 0.5, 0, 0], ["Cl", "6i", 0.1694, 0.8306, 0.6629]], "relaxed_in": "r²SCAN+rVV10", "starting_structure": "a calculated one, made by putting other elements into a structure from the Materials Project or the Crystallography Open Database and relaxing it with the learned potential PET-OMat"}, "values": {"filled_shells": {"Cs 5p": {"electrons_per_atom": 6.0, "centre_eV": -7.72, "lower_mark_eV": -7.8, "upper_mark_eV": -7.6}, "Rb 4p": {"electrons_per_atom": 6.0, "centre_eV": -10.72, "lower_mark_eV": -10.7, "upper_mark_eV": -10.7}, "Sb 5s": {"electrons_per_atom": 1.9, "centre_eV": -7.74, "lower_mark_eV": -13.3, "upper_mark_eV": -0.6}, "Sb 5p": {"electrons_per_atom": 2.0, "centre_eV": null, "lower_mark_eV": null, "upper_mark_eV": -3.2}, "Cl 3p": {"electrons_per_atom": 5.5, "centre_eV": -3.01, "lower_mark_eV": -4.9, "upper_mark_eV": -2.1}}, "shares_within_0.3_eV_of_the_valence_band_top_percent": {"Cl 3p": 68, "Sb 5s": 29, "Sb 5p": 2, "the rest": 2}, "shares_within_0.3_eV_of_the_conduction_band_bottom_percent": {"Sb 5p": 65, "Cl 3p": 22, "Sb 5s": 1, "the rest": 12}, "shares_of_the_highest_filled_state_percent": {"Cl 3p": 69, "Sb 5s": 30, "the rest": 1}, "shares_of_the_lowest_empty_state_percent": {"Sb 5p": 67, "Cl 3p": 20, "the rest": 12}}, "ground_state": {"method": "r²SCAN+rVV10", "program": "our DFT code", "energy_above_hull_meV_per_atom": 6, "magnetic_order": "none"}, "notes_on_the_results": {"notes": ["Part of Sb 5p lies far down, among the s bands, which pull its lower mark down to −15.4 eV, and can pull its centre too, which comes out at −6.17 eV, so neither is given as a value.", "The highest energy at which Cs 5p holds most of the states is −7.64 eV, and the next band begins 2.15 eV above that. The highest energy at which Rb 4p holds most of the states is −10.69 eV, and the next band begins 0.95 eV above that."]}, "run_times": {"this_property": ["Our DFT code, r²SCAN+rVV10 single point with density of states (14 atoms, 48 k-points, 486-point k-mesh for the density of states): 28 s on 16 vCPUs (Intel Xeon)."]}}